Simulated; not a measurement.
{"formula": "TaB2", "space_group": "P6/mmm", "property": "sound speeds, the Debye temperature, and rough estimates of the thermal conductivity", "method": {"name": "Christoffel's equation for sound, starting from the crystal as relaxed in vdW-DF2", "program": "VASP 6.6.1", "run_in": "vdW-DF2", "by_quantity": ["Debye temperature, longitudinal speed of sound, transverse speed of sound: vdW-DF2, from the elastic constants"], "in_general": "The elastic constants, from strained cells in the ground state's own method, give the speeds and the Debye temperature. Cahill's model gives the conductivity of a glass, and Slack's formula a rough one for the crystal, with no scattering calculated and the anharmonicity guessed from Poisson's ratio. In our test on 51 measured crystals, with r²SCAN's elastic constants, Slack's was typically off by a factor of 2.6, either way. The ground state's own program gives the stresses. Our own scripts fit the elastic constants to them, and apply the published formulas."}, "structure": {"cell": {"a": 3.101, "c": 3.457}, "sites": [["Ta", "1a", 0, 0, 0], ["B", "2d", "1/3", "2/3", 0.5]], "relaxed_in": "vdW-DF2", "starting_structure": "a measured one from the Crystallography Open Database"}, "values": {"longitudinal_sound_speed_of_a_polycrystal_in_km/s": 6.35, "shear_sound_speed_of_a_polycrystal_in_km/s": 3.58, "Debye_mean_of_the_sound_speeds_in_km/s": 3.96, "highest_sound_speed_in_any_direction_in_km/s": 6.79, "lowest_sound_speed_in_any_direction_in_km/s": 2.8, "acoustic_impedance_of_a_polycrystal_in_MRayl": 74.2, "Debye_temperature_from_the_elastic_constants_in_K": 554, "least_lattice_thermal_conductivity_at_300_K_by_Cahill's_model_in_W/(m_K)": 1.35, "lattice_thermal_conductivity_at_300_K_by_Slack's_formula_in_W/(m_K)": null}, "notes_on_the_results": {"notes": ["Sound, from the elastic constants by VASP's vdW-DF2: in a polycrystal 6.35 km/s lengthwise and 3.58 in shear, from a bulk modulus of 271 GPa, a shear modulus of 150 GPa and a density of 11.69 g/cm³. Its acoustic impedance is 74.2 MRayl.", "The three waves' speeds in km/s are 6.78, 4.23 and 3.80 along a; 5.10, 3.80 and 3.80 along c. Over all directions they range from 2.80 to 6.79.", "Debye temperature: 554 K, from a mean speed of 3.96 km/s, which is over the single crystal's directions and weights the slowest waves most.", "Cahill's model gives 1.35 W/(m K) at 300 K for the conductivity that its lattice would have as a glass, which is roughly the least that it could have.", "In vdW-DF2 it is a metal, whose electrons carry and scatter heat, so Slack's estimate is left out."]}, "run_times": {"this_calculation": ["The learned potential PET-OMat, finite-difference Hessian to precondition DFT's relaxation, 4 runs (3 atoms): 1 to 10 s each on 4 vCPUs (AMD EPYC), summing to 18 s.", "VASP, vdW-DF2 relaxation in a fixed cell for the elastic constants, 4 runs (3 atoms, 12,096 k-points): from 54 s (1 step) to 6.7 min (3 steps) on 16 vCPUs, summing to 14 min.", "Together these used 3.7 vCPU-hours."]}}